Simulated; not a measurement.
{"formula": "AgInSbSe4", "space_group": "Imma", "property": "Mössbauer parameters", "of": {"nucleus": "121Sb"}, "method": {"name": "r²SCAN+rVV10", "program": "dft", "known_error": "In our tests its isomer shifts missed 16 measured ones by 0.5 mm/s on average, and its quadrupole couplings missed 83 measured ones of various elements, three of them Sb's, by 10% in the median."}, "notes": ["The parameters are for atoms at rest. Velocities are for the γ ray of 37.13 keV. The coupling is eQVzz, for the ground level's tabulated quadrupole moment Q of −543 mb (Stone, IAEA, INDC(NDS)-0833, 2021).", "The isomer shift is against InSb, from the density at the nucleus by a straight line that is fitted to the measured shifts of 16 sites. In our tests that line put InSb itself at +0.47 mm/s, and not at zero. How well it ranks similar crystals hasn't been tested.", "Spin–orbit coupling is left out, which can move the gradients at and beside In and Sb. In our tests it moved some heavy elements' by next to nothing, and Bi's in Bi₂Se₃ by over half."], "structure": {"cell": {"a": 7.919, "b": 7.985, "c": 11.614}, "sites": [["Ag", "4e", 0, 0.25, 0.6177], ["In", "4a", 0, 0, 0], ["Sb", "4c", 0.25, 0.25, 0.25], ["Se", "8h", 0, 0.0028, 0.2409], ["Se", "8i", 0.235, 0.25, 0.0111]], "relaxed_in": "r²SCAN+rVV10", "starting_structure": "a calculated one from the Alexandria database"}, "values": {"sites": {"Sb": {"isomer_shift_mm_per_s": -4.21, "quadrupole_coupling_mm_per_s": -0.81, "Vzz_1e21_V_per_m2": 1.85, "asymmetry": 0.53, "Vzz_axis": "along b"}}}, "ground_state": {"method": "r²SCAN+rVV10", "program": "dft", "energy_above_hull_meV_per_atom": 38, "magnetic_order": "none"}, "notes_on_the_results": {"notes": ["By Löwdin's projections, Sb's valence shell holds 1.76 s and 2.49 p electrons, of which the p orbital along the axis of Vzz holds 0.82 electrons, and the two across it 0.83 each on average. These counts move charge from anions to cations, so they compare only between sites with like neighbours, and to about 0.03 electron. In our tests an imbalance of under 0.2 electron followed the gradient poorly. In a few test crystals an s electron was worth about −19 mm/s of shift, and a p electron +1."]}, "run_times": {"this_property": ["r²SCAN+rVV10 single point with electric field gradients, 2 runs (14 atoms): 17 s (245 k-points) and 24 s (8×8×8 k-mesh) on 16 vCPUs (AMD EPYC).", "r²SCAN+rVV10 single point (14 atoms, 245 k-points): 28 s on 16 vCPUs (AMD EPYC).", "Together these used 18 vCPU-minutes."]}}